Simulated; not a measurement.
{"formula": "PtSb2", "space_group": "Pa-3", "property": "relaxed structure and ground state", "method": {"name": "PBE", "program": "VASP 6.6.1", "in_general": "The crystal is relaxed with density functional theory in VASP, a plane-wave PAW code, using PBE, a GGA functional, with spin. DFT starts from a learned potential's guess (PET-MAD or PET-OMat) where that lies near the starting structure, and from the starting structure too where the guess goes far. A few collinear magnetic orders are tried wherever a moment survives, and the relaxation keeps the starting symmetry unless such an order lowers it. All this is at 0 K, for perfectly ordered crystals, without zero-point energy, spin–orbit coupling, a Hubbard U or long-range dispersion forces. VASP gives the energies, forces and stresses, and our own optimiser moves the atoms and the cell, with the stress corrected for the finite cutoff."}, "structure": {"cell": {"a": 6.555}, "sites": [["Pt", "4a", 0, 0, 0], ["Sb", "8c", 0.3747, 0.3747, 0.3747]], "relaxed_in": "PBE", "starting_structure": "a measured one from the Crystallography Open Database", "before_relaxation": {"space_group": "Pa-3", "cell": {"a": 6.442}, "sites": [["Pt", "4a", 0, 0, 0], ["Sb", "8c", 0.3753, 0.3753, 0.3753]]}}, "values": {"volume_Å3_per_atom": 23.47, "density_g_per_cm3": 10.34, "formation_energy_eV_per_atom": -0.459, "band_gap_eV": 0.0, "magnetic_order": "none"}, "measured": ["Measured at an unlisted temperature: a = 6.442 Å (Zeitschrift für anorganische und allgemeine Chemie, 1994; COD 9012348). The relaxed volume is 5.4% larger. In the measured cell, the relaxed fractional coordinates put every atom within 0.01 Å of its measured place."], "notes_on_the_results": {"notes": ["Relaxed PtSb₂: space group Pa-3, 12 atoms in the primitive cell, 23.47 Å³ per atom, 10.34 g/cm³", "Neighbours: Pt has 6 Sb at 2.72 Å [octahedron, angles 85 to 95°]. Sb has 3 Pt at 2.72 Å and 1 Sb at 2.84 Å.", "Formation energy: −0.459 eV per atom, from fcc Pt (space group Fm-3m) and rhombohedral Sb (space group R-3m).", "Magnetism: no moments. No lower state came from starting with parallel spins.", "Band gap (PBE): none, as the valence and conduction bands overlap, by at least 0.29 eV. The density of states at the Fermi level, averaged over about 0.1 eV, is 0.13 per eV per atom."]}, "run_times": {"this_calculation": ["VASP, PBE single point, 4 runs (12 atoms): from 48 s (3×3×3 k-mesh, spin-polarised, light settings) to 96 s (5×5×5 k-mesh, spin-polarised, light settings) on 16 vCPUs (AMD EPYC), summing to 4.8 min.", "The learned potential PET-OMat, finite-difference Hessian to precondition DFT's relaxation (12 atoms): 8 s on 4 vCPUs (AMD EPYC).", "VASP, PBE relaxation (12 atoms, 5×5×5 k-mesh, 3 steps): 2.5 min on 16 vCPUs (AMD EPYC).", "VASP, PBE single point with band energies (12 atoms, 250 k-points, bands at 136 k-points): 6.7 min on 16 vCPUs (AMD EPYC).", "Together these used 3.7 vCPU-hours."]}}